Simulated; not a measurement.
{"step": "AlCl3* + NiCl2* → AlCl4* + NiCl*", "face": "Ni₂Al₃(10-11)", "about": "Part of a network of reactions for the thermal atomic layer deposition of Ni2Al3 on itself. The slab was cut from the crystal at rev-vdW-DF2's lattice (a = 4.023, c = 4.895 Å), and is 8.5 Å thick, with its lowest 56% of atoms held and Al outermost. In rev-vdW-DF2 it had the lowest surface energy of 27 endings of 9 low-index faces that aren't polar, each in its smallest cell, at chemical potentials midway between those of the film's equilibria with its two neighbouring solids. In rev-vdW-DF2's tests of this slab with Cl, CO and an adatom, a finer k-mesh than the energies' moved an energy of adsorption by up to 0.01 eV (0.9%), a wider cell (where the site was the same) by 0.01 eV (0.9%), and more held layers by 0.04 eV (2.9%), where the percentages are of those energies' mean size.", "method": "Plane-wave PAW DFT in our DFT code. rev-vdW-DF2 made the structures and vibrations, from starts that learned potentials proposed, and r²SCAN+rVV10, optB88-vdW and RPBE are single points on those structures. optB88-vdW is close kin to rev-vdW-DF2, so their agreement shows little, and RPBE has no dispersion, so it binds large fragments too weakly. A star marks what is adsorbed. Each fragment is alone in its cell on a clean face, where a film that grows is crowded and rough. Energies are electronic, with no zero-point energy unless they say so. The slab is Al60Ni30, with its lowest 50 atoms held, in a cell of 1.21 nm² by 25 Å, with a dipole correction. Its k-mesh is 2×2 shifted for structures and 3×3 for energies, which are extrapolated from a Gaussian smearing of 0.2 eV. Each energy had a search for lower electronic states. rev-vdW-DF2's also tested for a magnet, and the other methods have spin only where it found one. Wavenumbers are with the slab held still, so by the reduced mass the stretch of a bond to one of its atoms is too low, by up to about half where that atom is much the lighter. Reactants and products are each at their lowest found, and apart, from runs that aren't among those timed here. For a metal complex that any cycle doses, a whole silane, H2, O2, O3 and N2O, that is only among the forms in which it lands from the gas. Atoms count as bonded within 1.22 times the sum of their covalent radii plus 0.1 Å, and hollows of different stacking aren't told apart.", "search": "The learned potential PET-MAD began 36 scans and 80 guesses with the bonds half made, and refined the lowest, which it also tried at 24 other places. Another learned potential climbed from 32 copies of the lowest tops. DFT tried 2 of the lowest paths, and a lower one may exist. Moves between sites and conformers are taken to be faster than the step. One calculator jumped between all these structures, which is the likely cause of any warning on its trajectory's energy.", "known_errors": ["Against 15 barriers of small molecules on Ru, Rh, Ir and NiAl, derived from measurements (three are those of functionals that match molecular beams, one of them RPBE), the mean absolute error was 0.41 eV (46% of the mean size) in rev-vdW-DF2, 0.50 (55%) in r²SCAN+rVV10, 0.35 (39%) in optB88-vdW and 0.16 (18%) in RPBE. On average rev-vdW-DF2 put the 7 from the gas 0.56 eV (77%) too low, the 5 splittings on the surface 0.29 eV (31%) too low and the 3 recombinations 0.28 eV (22%) too high. In rev-vdW-DF2, 29 differences between them of over 0.2 eV (0.87 on average) were 58% off, and 86% had the right sign. So rev-vdW-DF2 missed our pass mark (0.2 eV and 25%, with differences under 50% off and 85% right in sign). RPBE met it. Trends between faces are barely tested. No measured case had a halogen, a precursor or a large ligand, or was on Mo or a silicide.", "In all 26 whole reactions that were checked against tabulated enthalpies (of metal halides, carbonyls and RuO₄), all four methods put the way from the gaseous precursor to the film too far uphill, by a mean 1.6 to 1.9 eV a molecule (47% to 57% of the mean size). Their spread doesn't show this error, and how it's shared among the steps is unknown.", "A random 162 steps were searched again on PET-MAD alone, about three times as hard and from another seed. In rev-vdW-DF2 its top was over 0.1 eV lower (about 14% of a typical barrier) in 24, and that much higher in 11. Only 10 of the lower ones were converged saddles that lead to the products, and those were at most 0.5 eV lower.", "As a test of the program alone, VASP made r²SCAN+rVV10 single points on the same structures for 1099 steps of smaller fragments without spin. Its barriers differed from our DFT code's by a mean 0.004 eV (0.6% of their mean size), and by at most 0.03."], "outcome": "The top is a saddle that was converged on DFT's forces, with a negative curvature along its mode. DFT relaxations from its two sides gave the structures before and after it. Those could stop at 0.05 eV/Å, so either may be a shelf and no true minimum.", "top_above_the_reactants_eV": {"rev-vdW-DF2": 1.09, "r²SCAN+rVV10": 1.23, "optB88-vdW": 1.11, "RPBE": 1.33, "range": "0.24 eV, 20% of their mean size (0.14 eV without RPBE)"}, "reaction_energy_eV": {"rev-vdW-DF2": 0.53, "r²SCAN+rVV10": 0.61, "optB88-vdW": 0.56, "RPBE": 0.66, "range": "0.13 eV, 22% of their mean size (0.08 eV without RPBE)", "signs": "agree"}, "rates": {"about": "By transition-state theory, at kT/h over the highest in free energy of the top and the two sides, with no tunnelling, diffusion or count of equivalent paths. Where two fragments meet, a constant is per site, and is to be multiplied by both coverages. The adsorbate's atoms vibrate harmonically on a rigid slab, with imaginary modes and those under 50 cm⁻¹ raised to that, which understates the entropy of what is loosely bound.", "°C": [200, 300, 400], "forward": {"rev-vdW-DF2_zero_point_change_to_the_top_eV": -0.01, "rev-vdW-DF2_prefactor_over_the_top_at_300_°C_per_s": "1.6e+12", "log10_rate_constant_per_s": {"rev-vdW-DF2": [0.7, 2.7, 4.1], "r²SCAN+rVV10": [-0.8, 1.5, 3.1], "optB88-vdW": [0.5, 2.6, 4.0], "RPBE": [-1.9, 0.6, 2.3], "range": [2.6, 2.1, 1.8], "range_without_RPBE": [1.5, 1.2, 1.0]}}, "backward": {"rev-vdW-DF2_zero_point_change_to_the_top_eV": 0.0, "rev-vdW-DF2_prefactor_over_the_top_at_300_°C_per_s": "2.4e+12", "log10_rate_constant_per_s": {"rev-vdW-DF2": [6.4, 7.4, 8.2], "r²SCAN+rVV10": [5.9, 7.0, 7.8], "optB88-vdW": [6.6, 7.6, 8.3], "RPBE": [5.2, 6.5, 7.3], "range": [1.4, 1.1, 1.0], "range_without_RPBE": [0.7, 0.6, 0.5]}}}, "in_rev-vdW-DF2": {"apart": {"AlCl3*": "Al to 1 Al; Cl to 1 Al (×2)", "NiCl2*": "Ni to 4 Al; Cl to 1 Al (×2)", "AlCl4*": "Al to 3 Al; Cl to 1 Al (×3)", "NiCl*": "Ni to 4 Al; Cl to 1 Al"}, "along_the_path": {"before": {"eV_against_the_top_on_the_structures_mesh": -0.27, "parting_Ni5–Cl6_Å": 2.31, "forming_Al1–Cl6_Å": 4.45, "bonded": "Al to 2 Al; Cl to 1 Al (×4); Ni to 4 Al"}, "top": {"eV_against_the_top_on_the_structures_mesh": 0.0, "parting_Ni5–Cl6_Å": 2.97, "forming_Al1–Cl6_Å": 3.58, "bonded": "Al to 2 Al; Cl to 1 Al (×3); Ni to 4 Al; Cl to 2 Al"}, "after": {"eV_against_the_top_on_the_structures_mesh": -0.26, "parting_Ni5–Cl6_Å": 4.11, "forming_Al1–Cl6_Å": 2.48, "bonded": "Al to 1 Al; Cl to 1 Al (×4); Ni to 4 Al"}}, "at_the_top": {"bonds_to_the_slab_Å": {"Al1–Al(s)": [2.6, 3.13], "Cl3–Al(s)": [2.39], "Cl4–Al(s)": [2.42], "Ni5–Al(s)": [2.35, 2.38, 2.39, 2.42], "Cl6–Al(s)": [2.34, 2.82], "Cl7–Al(s)": [2.33]}, "own_bonds_Å": {"Al1–Cl2": 2.12, "Al1–Cl3": 2.35, "Al1–Cl4": 2.36, "Ni5–Cl7": 2.29}, "bader_charge_e": -4.12, "bader_charges_e": {"Al1": 1.28, "Cl2": -0.8, "Cl3": -0.88, "Cl4": -0.86, "Ni5": -1.35, "Cl6": -0.8, "Cl7": -0.71}, "work_function_eV": {"clean": 3.87, "with_it": 4.99}, "largest_move_of_a_slab_atom_Å": 0.28, "wavenumbers_cm-1": "78i 46 53 60 66 85 97 109 126 143 151 166 170 173 200 207 222 279 281 298 517", "structure_Å": "Al1 0.00 0.00 2.47; Cl2 0.04 0.74 4.45; Cl3 1.48 -1.81 2.38; Cl4 -1.80 -1.53 2.38; Ni5 -4.92 4.17 1.44; Cl6 -2.75 2.27 2.17; Cl7 -6.27 2.57 2.39; Al(s) 0.35 1.08 0.13; Al(s) 1.23 -1.51 0.02; Al(s) -1.69 -2.42 0.14; Al(s) -6.50 5.21 -0.01; Al(s) -3.18 3.19 0.07; Al(s) -3.85 5.79 0.07; Al(s) -5.85 2.48 0.10; Al(s) -2.27 0.61 -0.07"}}, "run_times": ["a search for a fragment's poses with the learned potential PET-MAD (94 atoms): 476 s on 16 vCPUs (Intel Xeon).", "a search for a step's saddles with the learned potential PET-MAD (97 atoms): 2,015 s on 16 vCPUs (AMD EPYC).", "rev-vdW-DF2 search for a saddle and its ends in our DFT code, with the learned potential PET-MAD choosing the steps (97 atoms): 1,902 s on 16 vCPUs (Intel Xeon).", "rev-vdW-DF2 relaxation of a slab in our DFT code (90 atoms): 31 s on 16 vCPUs (AMD EPYC).", "rev-vdW-DF2 single point on a slab in our DFT code, with a search for lower electronic states, 3 runs (90 to 97 atoms): 43 to 650 s each on 16 vCPUs (Intel Xeon).", "r²SCAN+rVV10 single point on a slab in our DFT code, with a search for lower electronic states, 2 runs (90 to 97 atoms): 135 to 175 s each on 16 vCPUs (AMD EPYC).", "optB88-vdW single point on a slab in our DFT code, with a search for lower electronic states, 2 runs (90 to 97 atoms): 32 to 60 s each on 16 vCPUs (AMD EPYC).", "RPBE single point on a slab in our DFT code, with a search for lower electronic states, 2 runs (90 to 97 atoms): 42 to 44 s each on 16 vCPUs (AMD EPYC, Intel Xeon).", "searches for saddles and their ends with a learned potential, and not DFT (97 atoms): 19 s on one shared H100.", "rev-vdW-DF2 force constants of an adsorbate by finite differences in our DFT code, 2 runs (97 atoms): 335 to 497 s each on 16 vCPUs (AMD EPYC, Intel Xeon)."]}